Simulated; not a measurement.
{"formula": "BaZn3", "space_group": "Pmmn", "property": "plasma frequency and Fermi velocity", "method": {"name": "r²SCAN", "program": "The DFT code and BoltzTraP2 26.3.1", "known_error": "In our tests on 28 metals, its plasma frequencies missed the measured ones by 13% in the median and were mostly too high, most of all in the magnets Fe and FeSn, at 1.7 and 2.6 times the measured."}, "notes": ["BoltzTraP2 interpolated the bands from 462 irreducible k-points. The sums over the Fermi surface are at 300 K, without spin–orbit coupling. The plasma frequency is Drude's, unscreened. All electrons are taken to have one mean free path λ, which isn't calculated. Correlations that make electrons heavier are left out."], "caution": "The crystal's structure or ground state is in some doubt; see the notes after the results.", "structure": {"origin_choice": 2, "cell": {"a": 4.339, "b": 7.035, "c": 6.381}, "sites": [["Ba", "2a", 0.25, 0.25, 0.1009], ["Zn", "2b", 0.25, 0.75, 0.3596], ["Zn", "4e", 0.25, 0.0545, 0.5966]], "relaxed_in": "r²SCAN", "starting_structure": "a calculated one from the Open Quantum Materials Database"}, "values": {"plasma_frequency_eV": 4.24, "rms_fermi_velocity_1e5_m_per_s": 5.44, "resistivity_times_mean_free_path_1e-16_ohm_m2": 16.5, "lowest_plasma_frequency_eV": 1.97, "highest_plasma_frequency_eV": 5.35, "resistivity_times_mean_free_path_along_best_axis_1e-16_ohm_m2": 11.3, "resistivity_times_mean_free_path_along_worst_axis_1e-16_ohm_m2": 51.2}, "ground_state": {"method": "r²SCAN", "program": "dft", "energy_above_hull_meV_per_atom": 20, "magnetic_order": "none"}, "notes_on_the_results": {"notes": ["The plasma frequency is 5.35 eV along a, 4.63 along b and 1.97 along c, with a root mean square of 4.24. On their own k-mesh, these sums have 0.57 states per eV and atom at the Fermi level.", "The resistivity times λ is 11.3 × 10⁻¹⁶ Ω m² along a, 13.5 along b and 51.2 along c, with a harmonic mean of 16.5.", "The remaining notes are on the crystal's structure and ground state.", "Learned potentials relaxed some other structures of this formula and put them higher, and DFT didn't calculate them, so one may still be lower."]}, "run_times": {"this_property": ["r²SCAN single point with band energies (8 atoms, 240 k-points, bands at 81 k-points): 23 s on 4 vCPUs (AMD EPYC).", "r²SCAN single point with band energies, 4 runs (8 atoms, 240 k-points): from 9 s (bands at 192 k-points) to 20 s (bands at 462 k-points) on 16 vCPUs (AMD EPYC), summing to 55 s.", "BoltzTraP2, band interpolation and Boltzmann transport, 3 runs (8 atoms): from 5 s (7 bands, 192 irreducible k-points) to 8 s (7 bands, 462 irreducible k-points) on 4 vCPUs (Intel Xeon), summing to 19 s.", "Together these used 17 vCPU-minutes."]}}